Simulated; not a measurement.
{"title": "Ligand's removal by a hydrogen atom, on AlN(10-10), with one NH₂ on each top Al and one H on each top N: first AlMe₂Cl monomer binds at N–H and loses Me as CH₄; and in this step an H atom takes the grafted group's Cl, as HCl", "sort": "ligand's removal by a hydrogen atom", "process": "Steps of this sort occur in a plasma's half-cycle of atomic layer deposition. These molecules and this surface are one of many combinations that were calculated for comparison, and need not be a working process.", "equation": "N–AlMeCl* + H → N–AlMe* + HCl", "notation": "A star marks what is bound to the surface. The atoms before a grafted atom count the surface's hydrogens that its ligands have taken, and it may be bonded to more. Me is methyl.", "surface": "AlN(10-10), with one NH₂ on each top Al and one H on each top N, carrying the product of N–H* + AlMe₂Cl → N–AlMeCl* + CH₄. Its Al atom is bonded to one N and one NH₂ of the face's own", "molecules": ["AlMe₂Cl, chlorodimethylaluminium (DMAC)", "H, hydrogen atom", "HCl, hydrogen chloride"], "series": [{"series": "on several surfaces: first AlMe₂Cl monomer binds at X–H and loses Me as CH₄; and in this step an H atom takes the grafted group's Cl, as HCl", "what_changes": "the surface", "here": "AlN(10-10), with one NH₂ on each top Al and one H on each top N"}, {"series": "on AlN(10-10), with one NH₂ on each top Al and one H on each top N: first AlMe₂L binds at N–H and loses Me as CH₄; and in this step an H atom takes the grafted group's L, as HL", "what_changes": "the ligand L", "here": "Cl"}, {"series": "on AlN(10-10), with one NH₂ on each top Al and one H on each top N: first AlMe₂Cl monomer binds at N–H and loses Me as CH₄; and in this step an H atom takes the grafted group's L, as HL", "what_changes": "which ligand L reacts", "here": "Cl"}], "method": {"slab": "The slab was cut from the bulk crystal, with 4 bilayers and the same ending on its back. That and the lowest 2 bilayers are held. The best arrangements from annealing with the learned potential PET-MAD-S were at most 0.01 eV lower in DFT. The cell has r²SCAN+rVV10's own lattice constants. For this record DFT relaxed all but the 72 held atoms of the slab's 149 (Al₄₉CH₃₈N₆₀Cl), in a periodic cell of 10.56 by 9.95 Å at 118° (0.93 nm²) that is 32.5 Å high. Any DFT that went into making the slab beforehand, as for its lattice constants, was done in our DFT code, another plane-wave PAW code.", "dft": "Plane-wave PAW DFT in VASP 6.6.1, with a cutoff of 500 eV, the Γ point alone, Gaussian smearing of 0.01 eV and a dipole correction. Each gas is one molecule in a box, at the same cutoff. The PAW datasets are VASP's Al, C_GW_new, Cl_h, H_GW and N_GW_new, whose projectors are applied in real space on slabs. Structures were converged on r²SCAN+rVV10's own forces, to 0.03 eV/Å unless a doubt says otherwise, by our optimiser, in which a learned potential only chooses the next point. Each energy is then a single point from a fresh start, with its total moment held at a whole number. Where a closed shell on a slab had orbitals that polarise easily, or a narrow gap, a start with opposed moments was tried too, and a triplet if that won, if the gap was narrow or, in r²SCAN+rVV10, if one atom had filled and empty levels close together. A molecule with a small gap was tried at other total moments. Other methods began from r²SCAN+rVV10's moments, and on a slab kept an open shell's total. The lowest state is given, and that search can miss a lower one. The values in HSE06-D3(BJ), rev-vdW-DF2 and RPBE are such single points on r²SCAN+rVV10's structures, and not those methods' own minima or saddles. RPBE has no dispersion term, so can put a state that dispersion binds, as it does a large adsorbed molecule, far too high. Short launches in RPBE start each run, seed its spins, and print the charges of r²SCAN+rVV10's orbitals, which they then hold still. Their energies and forces, of which VASP can warn, aren't used.", "search": "Paths were searched with the potential PET-MAD (PET-MAD-S 1.6, learned from r²SCAN without spin), with D3(BJ) added. From 1 choice of reacting atoms it relaxed 223 poses with the bonds half made, tried to climb from 35 of them to saddles, and drove the bonds from 20 other starts, and found 8 paths, repeats included. 2 of the lowest paths were then tried in DFT. The record gives one that runs downhill from the gas if there is one, and otherwise the lowest, preferring those without side reactions. A lower path, or another reaction altogether, may exist. Any barrier between the gas and the path's start wasn't searched for in DFT.", "zero_point_terms": "They are harmonic, from the vibrations of 11 atoms at and around the reacting bonds, with all the others held. Each is for r²SCAN+rVV10's own states, and needn't suit a method whose value is between others. DFT's are from central differences of 0.03 Å, which soften the turning of an X–H, so that a free H₂'s or HF's reads up to about 200i cm⁻¹. "}, "known_errors": ["This sort of step hasn't been checked against measurements. Where 17 of our saddles' energies from the gas were set against experiments, mostly for small molecules on silicon and metals, r²SCAN+rVV10 was off by 0.38 eV on average (70% of their mean size), and too low in 16. On the same structures the error was 0.30 eV (55%) in rev-vdW-DF2, 0.28 eV (51%) in RPBE. These checks, and any counts of repeated searches, are from calculations in our DFT code, another code. On our DFT code's structures for 81 cases, VASP's barriers and energies differed from that code's by a mean 0.016 eV in r²SCAN+rVV10 (1.4% of their mean size), by 0.009 eV or less in HSE06-D3(BJ) and RPBE (under 1%), and by 0.031 eV in rev-vdW-DF2 (3%). In the 38 quickest of 64 cases that were repeated whole, r²SCAN+rVV10's values differed by a median 0.013 eV (1%). But three of those searches ended with another path or site, and had values up to fourfold, or 1.5 eV, apart.", "In 97 random steps of this kind, searched with one potential, a second search with twice the tries found a path more than 0.1 eV lower, or one with no barrier, in 16, where barriers averaged 0.9 eV. Three slower ones hadn't ended, and neither search can find a mechanism that wasn't among its routes.", "In our DFT code, a finer k-mesh moved barriers and reaction energies by under 0.01 eV on average (under 1%), and by 0.17 eV at most.", "Energies are electronic ones, extrapolated to no smearing, with no zero-point, thermal or entropy terms and no spin–orbit coupling. They hold for this slab and coverage, and the slab's size wasn't varied for this case."], "doubts": ["Some of these results are doubtful; see the notes after them."], "reacting_bonds": {"site_and_mechanism": "at the ligand's Cl", "bonds_to_form": ["H150–Cl149"], "bonds_free_to_break_or_stay": ["Al144–Cl149"]}, "outcome": "No saddle was found. So as far as it was followed, the step needs only the rise to the path's end. The rest of the way to the gas wasn't calculated.", "values": [{"quantity": "rise with no saddle", "definition": "The energy of the path's end less that of the path's start. r²SCAN+rVV10 found no saddle on the way. The other methods didn't test for one.", "eV": null}, {"quantity": "largest rise", "definition": "Each method's own largest rise from one state to a later one, between the reactants and the products, among the states that it calculated. In r²SCAN+rVV10 it's from the reactants apart to the path's end.", "eV": null}, {"quantity": "adsorption energy", "definition": "The energy of the path's start less that of the reactants apart. It's negative where the gas binds, before it reacts. Only places near the reacting sites were searched.", "eV": {"r²SCAN+rVV10": 0.02, "HSE06-D3(BJ)": 0.03, "rev-vdW-DF2": 0.03, "RPBE": 0.0}, "agreement": "The slab's 3 methods with dispersion agree on the sign, and span 0.01 eV.", "zero_point_term_to_add_eV": {"r²SCAN+rVV10": 0.0}}, {"quantity": "reaction energy", "definition": "The energy of the products apart less that of the reactants apart. It's negative where the step releases energy. The surface after was relaxed from this path's end, and may not be in its lowest form.", "eV": {"r²SCAN+rVV10": 1.0, "HSE06-D3(BJ)": 1.06, "rev-vdW-DF2": 0.75, "RPBE": 0.39}, "agreement": "The slab's 3 methods with dispersion agree on the sign, and span 0.31 eV, or 31% of r²SCAN+rVV10's value. RPBE, without dispersion, has the same sign as r²SCAN+rVV10.", "zero_point_term_to_add_eV": {"r²SCAN+rVV10": 0.12}}, {"quantity": "reaction energy before anything leaves", "definition": "The energy of the path's end less that of the reactants apart.", "eV": null}, {"quantity": "desorption energy of what leaves", "definition": "The energy of the products apart less that of the path's end. It includes the surface's relaxation afterwards, and no barrier to it was searched for.", "eV": null}], "notes": ["A separate search over sites and conformers found no product of this equation alone that lies more than 0.05 eV below this path's.", "HSE06-D3(BJ)'s exact exchange is on VASP's coarser grid (PRECFOCK = Fast). "], "states": {"about": "All of these are r²SCAN+rVV10's, unless a key names another method. An atom's number is its place in the cell, and a bonded neighbour is any atom within about 1.3 times the sum of the covalent radii, which at a saddle can be a mere contact. Energies count from the surface before the step, with any arriving gas far away. Stiff vibrations are the harmonic ones above 1300 cm⁻¹, of the atoms around the reacting bonds alone. An atom's moment is that within its Voronoi cell. A slab's gap and edges are those of the whole thin slab at its k-points, surface states and underside included, so they aren't the material's own. Where a molecule has no bound empty level, its LUMO is a state of its box. The dipole is the whole cell's, and is positive where its positive end is on top. Bader's charges are from VASP's smooth valence density, in basins that critic2 found, and in tests lay up to 0.23 e from those of our DFT code (about 6% of Si's, and 10% of H's). ", "in_order": [{"state": "the surface before the step", "is": "a minimum", "lengths_Å": {"Al144–Cl149": 2.2}, "stiff_vibrations_per_cm": [1442, 1462, 1484, 2991, 3062, 3078, 3274, 3361], "bonded_neighbours_Å": {"Al144": "N94 1.91, N103 1.93, C145 1.97, Cl149 2.20", "Cl149": "Al144 2.20"}, "bader_charges_e": {"Al144": 2.37, "Cl149": -0.82}, "gap_eV": {"r²SCAN+rVV10": 4.19, "HSE06-D3(BJ)": 4.93}, "band_edges_from_the_vacuum_eV": {"r²SCAN+rVV10": {"highest_filled": -5.77, "lowest_empty": -1.58}, "HSE06-D3(BJ)": {"highest_filled": -6.43, "lowest_empty": -1.5}}, "dipole_e_Å": -0.25}, {"state": "the arriving gas", "is": "an atom of H", "bonded_neighbours_Å": {"H150": "none"}, "bader_charges_e": {"H150": 0.0}, "moments_muB": {"molecule": 1.0, "H150": 1.0}}, {"state": "the path's start", "is": "a minimum", "energy_eV": 0.02, "lengths_Å": {"H150–Cl149": 5.38, "Al144–Cl149": 2.24}, "stiff_vibrations_per_cm": [1453, 1467, 1525, 2991, 3057, 3061, 3353, 3428], "bonded_neighbours_Å": {"Al144": "N94 1.95, N103 2.06, N105 2.26, C145 1.99, Cl149 2.24", "Cl149": "Al144 2.24", "H150": "none"}, "bader_charges_e": {"Al144": 2.39, "Cl149": -0.82, "H150": 0.0}, "moments_muB": {"cell": 1.0, "H150": 1.0}, "gap_eV": {"r²SCAN+rVV10": 3.68, "HSE06-D3(BJ)": 4.84}, "dipole_e_Å": -0.39, "other_bonds_since_the_reactants": "N105–Al144 formed"}, {"state": "the path's end", "is": "a minimum", "lengths_Å": {"H150–Cl149": 1.31, "Al144–Cl149": 3.01}, "bonded_neighbours_Å": {"Al144": "N94 1.92, N103 1.98, N105 2.00, C145 1.99", "Cl149": "H150 1.31", "H150": "Cl149 1.31"}, "bader_charges_e": {"Al144": 2.35, "Cl149": -0.37, "H150": 0.25}, "moments_muB": {"cell": 1.0}, "gap_eV": {"r²SCAN+rVV10": 0.35, "HSE06-D3(BJ)": 0.4}, "dipole_e_Å": -0.49, "other_bonds_since_the_reactants": "N105–Al144 formed"}, {"state": "the surface after the step", "is": "a minimum", "stiff_vibrations_per_cm": [1448, 1465, 1510, 2968, 3035, 3060, 3359, 3433], "bonded_neighbours_Å": {"Al144": "N94 1.96, N103 2.08, N105 2.33, C145 2.01"}, "bader_charges_e": {"Al144": 1.74}, "moments_muB": {"cell": 1.0, "Al144": 0.46, "H98": 0.11}, "gap_eV": {"r²SCAN+rVV10": 1.53, "HSE06-D3(BJ)": 1.9}, "band_edges_from_the_vacuum_eV": {"r²SCAN+rVV10": {"highest_filled": -3.33, "lowest_empty": -1.8}, "HSE06-D3(BJ)": {"highest_filled": -3.51, "lowest_empty": -1.61}}, "dipole_e_Å": -0.22, "other_bonds_since_the_reactants": "N105–Al144 formed"}, {"state": "the leaving gas", "is": "a molecule of HCl", "lengths_Å": {"H150–Cl149": 1.28}, "stiff_vibrations_per_cm": [2972], "bonded_neighbours_Å": {"Cl149": "H150 1.28", "H150": "Cl149 1.28"}, "bader_charges_e": {"Cl149": -0.29, "H150": 0.29}, "homo_lumo_gap_eV": {"r²SCAN+rVV10": 7.8, "HSE06-D3(BJ)": 8.31}}]}, "structures": {"about": "Positions in Å of the reacting groups and the atoms that hold them, with the vacuum along +z. The slab is periodic in its plane, so two bonded atoms may be printed a cell apart. The minima and saddles are r²SCAN+rVV10's.", "the path's start": "N94 2.04 6.07 17.49; N103 0.96 8.05 19.26; N105 3.02 4.27 19.30; Al144 2.02 6.29 19.43; C145 3.40 6.94 20.71; Cl149 0.41 5.30 20.62; H150 -0.96 8.14 24.99", "the path's end": "N94 2.06 6.11 17.42; N103 0.79 7.84 19.26; N105 2.60 4.41 19.37; Al144 2.09 6.34 19.33; C145 3.38 6.98 20.70; Cl149 0.21 5.44 21.49; H150 1.09 4.70 22.11"}, "notes_on_the_results": {"doubts": ["The products apart lie below the path's end, so the surface or the molecule has rearranged, and the desorption energy is no plain binding energy.", "Another proposed path, which might be lower, came to nothing in DFT. The path has a hump, at which no saddle was found."]}, "run_times": ["search for the lowest product with the learned potential PET-MAD and D3(BJ), 2 runs (150 to 154 atoms): 419 to 660 s each on 16 vCPUs (AMD EPYC).", "first guesses at the step's saddles with the learned potential PET-MAD and D3(BJ) (154 atoms): 395 s on 16 vCPUs (Intel Xeon).", "relaxations with a learned potential, and not DFT (149 atoms): 42 s on one shared H100.", "checks of the proposed structures with the learned potential PET-MAD and D3(BJ) (154 atoms): 62 s on 8 vCPUs (AMD EPYC).", "r²SCAN+rVV10 relaxation in VASP, with the learned potential PET-MAD choosing the steps, 17 runs (144 to 150 atoms): 223 to 1,487 s each on 32 vCPUs (AMD EPYC, Intel Xeon).", "r²SCAN+rVV10 single point in VASP, after a rough start in RPBE, 19 runs (144 to 150 atoms): 178 to 769 s each on 32 vCPUs (AMD EPYC, Intel Xeon).", "r²SCAN+rVV10 relaxation of a molecule in VASP, with the learned potential PET-MAD choosing the steps, 4 runs (1 to 10 atoms): 57 to 507 s each on 8 vCPUs (AMD EPYC, Intel Xeon).", "r²SCAN+rVV10 single point of a molecule in VASP, after a rough start in RPBE, 4 runs (1 to 10 atoms): 95 to 168 s each on 8 vCPUs (AMD EPYC, Intel Xeon).", "relaxations with the learned potential PET-MAD and D3(BJ) (149 atoms): 152 s on 16 vCPUs (Intel Xeon).", "r²SCAN+rVV10 search for saddles and their ends in VASP, with the learned potential PET-MAD choosing the steps, 2 runs (150 atoms): 41,867 to 55,747 s each on 32 vCPUs (AMD EPYC, Intel Xeon).", "rev-vdW-DF2 single point in VASP, after a rough start in RPBE, 7 runs (148 to 150 atoms): 162 to 851 s each on 16 vCPUs (AMD EPYC, Intel Xeon).", "RPBE single point in VASP, after a rough start in RPBE, 7 runs (148 to 150 atoms): 141 to 631 s each on 16 vCPUs (AMD EPYC, Intel Xeon).", "HSE06-D3(BJ) single point in VASP, after a rough start in RPBE, 7 runs (148 to 150 atoms): 452 to 1,521 s each on 32 vCPUs (AMD EPYC, Intel Xeon).", "rev-vdW-DF2 single point of a molecule in VASP, after a rough start in RPBE, 3 runs (1 to 2 atoms): 33 to 63 s each on 8 vCPUs (AMD EPYC, Intel Xeon).", "RPBE single point of a molecule in VASP, after a rough start in RPBE, 3 runs (1 to 2 atoms): 17 to 33 s each on 8 vCPUs (AMD EPYC, Intel Xeon).", "HSE06-D3(BJ) single point of a molecule in VASP, after a rough start in RPBE, 3 runs (1 to 2 atoms): 23 to 40 s each on 8 vCPUs (AMD EPYC, Intel Xeon).", "r²SCAN+rVV10 force constants by finite differences in VASP, 6 runs (148 to 150 atoms): 3,713 to 14,107 s each on 32 vCPUs (AMD EPYC).", "r²SCAN+rVV10 force constants by finite differences in VASP, 3 runs (1 to 2 atoms): 206 to 332 s each on 8 vCPUs (AMD EPYC, Intel Xeon).", "search for the step's paths with the learned potential PET-MAD and D3(BJ) (150 atoms): 10,057 s on 16 vCPUs (AMD EPYC)."]}